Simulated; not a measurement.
{"material": "amorphous Si₄₆Zr₂₄Al₁₉B₁₁ oxynitride with 24% N", "family": "silicate glasses and oxynitrides", "design": {"base": "Si", "second": "Al", "second_percent": 19, "third": "B", "third_percent": 11, "fourth": "Zr", "fourth_percent": 24, "nitrogen": 24}, "nominal_atomic_percent": {"Al": 7.16, "B": 4.15, "N": 14.95, "O": 47.34, "Si": 17.35, "Zr": 9.05}, "method": "One cell of this glass, which learned potentials quenched from the melt and DFT then relaxed. One cell's values scatter about the glass's. Springs kept the hot anions from pairing. So fast a quench leaves more disorder than a real glass has, and the composition may really crystallise or unmix. VASP then calculated the cells in r²SCAN+rVV10 at one k-point, without spin. A cell counts as relaxed if no force is over 0.15 eV/Å. A learned potential proposes how the ions follow a strain or a field, and directions in which it slides are pinned. That can leave one cell's modulus a fifth too high. The moduli are Voigt's averages, an upper bound. Neighbours are counted within 1.32 times the cation's usual distance to its three nearest anions, and their means are over the cations. The mean bond length averages each kind of bond's median. The formation energy is from the elements' crystals and molecules, whose runs had their own cutoff and k-meshes, with no correction. The electrons' responses are plain r²SCAN's. The spectrum is of independent electrons on a finer mesh, with the empty bands raised by HSE06's shift. Tauc's line is fitted where α is 30,000 to 200,000 per cm, and no gap is given where it ends well below the cells' lowest transitions. The index is at 633 nm, from ε∞ in a finite field, with that spectrum's dispersion.", "check_against_measurements": {"summary": "Against measurements on dense films and bulk glasses of oxides and oxynitrides, this method's mean error, and its root-mean-square error in a change, were: density 1% low and 5% (45 cases); Young's modulus 18% low and 21% (29 cases); index 1% high and 3% (34 cases); dielectric constant κ 3% low and 37% (76 cases); Tauc gap 13% low and 23% (31 cases, and 1 with no value). Over amorphous materials of all sorts, they were 1% high and 2% for 50 bond lengths, and 1% high and 13% for 53 coordination numbers. No formation energy or thermal conductivity was compared.", "properties": {"density": {"bar": "met", "least_change_taken_as_resolved": "12%"}, "Young's modulus": {"bar": "missed, with an error in a change of 21% (23% among films), against a bar of 11% and 64% for predicting no change", "least_change_taken_as_resolved": "26%"}, "refractive index": {"bar": "missed, with an error in a change of 4.1% among films, against a bar of 3.5% and 19% for predicting no change", "least_change_taken_as_resolved": "7%"}, "dielectric constant κ": {"bar": "missed, with an error in a change of 37% (45% among films), against a bar of 15% and 90% for predicting no change", "least_change_taken_as_resolved": "45%"}, "Tauc gap": {"bar": "missed, with an error in a change of 23%, against a bar of 9% and 39% for predicting no change", "least_change_taken_as_resolved": "26%"}, "mean bond length": {"bar": "missed, with an error in a change of 2.7% among films, against a bar of 2% and 22% for predicting no change", "least_change_taken_as_resolved": "4%"}, "mean coordination number": {"bar": "missed, with an error in a change of 13% (15% among films), against a bar of 10% and 69% for predicting no change", "least_change_taken_as_resolved": "17%"}}}, "caution": "Some of these results are doubtful; see the notes after them.", "atoms_in_the_cell": {"Al": 7, "B": 4, "N": 15, "O": 48, "Si": 18, "Zr": 9}, "density_g_per_cm3": 3.379, "youngs_modulus_gpa": 123.21, "mean_coordination": 4.474, "mean_bond_length_angstrom": 1.832, "formation_energy_ev_per_atom": -2.607, "bulk_modulus_gpa": 83.556, "shear_modulus_gpa": 49.118, "failures": [], "structure_from_the_learned_potential": {"cubic_cell_side_angstrom": 10.807, "positions_angstrom": {"Al": [[1.46, 0.955, 2.421], [3.03, 2.998, 4.737], [8.029, 7.956, 9.794], [3.688, 10.761, 3.678], [10.699, 6.56, 9.914], [2.401, 9.855, 0.559], [5.041, 0.503, 0.961]], "B": [[2.205, 0.194, 8.152], [8.051, 2.924, 5.471], [1.333, 5.722, 1.135], [5.623, 2.773, 5.455]], "N": [[2.64, 1.434, 8.779], [2.413, 8.072, 6.847], [6.805, 2.988, 6.237], [0.816, 8.996, 4.586], [8.25, 1.964, 4.452], [1.873, 2.822, 6.275], [1.569, 7.107, 9.351], [0.301, 5.228, 0.282], [1.948, 10.792, 6.682], [4.572, 6.34, 6.311], [1.278, 6.186, 2.47], [2.431, 1.305, 4.135], [2.828, 4.192, 3.446], [1.668, 0.726, 0.597], [8.874, 0.824, 9.991]], "O": [[7.17, 9.426, 10.377], [10.129, 2.92, 10.281], [4.256, 9.84, 0.413], [10.094, 5.895, 8.286], [9.545, 7.677, 10.443], [0.425, 4.721, 4.78], [6.935, 7.705, 2.007], [10.547, 1.766, 2.609], [6.645, 7.77, 4.645], [9.035, 9.284, 5.848], [7.174, 10.807, 8.059], [7.054, 5.699, 5.96], [5.765, 8.447, 7.448], [1.168, 3.974, 8.661], [7.534, 0.834, 2.328], [6.58, 7.014, 10.12], [1.978, 9.825, 8.937], [7.676, 2.878, 8.897], [1.584, 8.422, 1.036], [4.377, 3.106, 5.926], [4.161, 7.444, 9.942], [9.136, 8.18, 3.483], [8.24, 5.869, 3.689], [2.515, 10.207, 2.46], [6.552, 5.028, 8.385], [9.941, 2.565, 7.671], [6.313, 0.967, 10.592], [8.958, 4.013, 5.662], [5.173, 4.545, 0.892], [2.13, 5.279, 6.814], [4.157, 1.933, 0.357], [3.411, 9.368, 4.711], [10.747, 8.401, 7.727], [2.43, 6.586, 4.604], [9.557, 6.559, 5.959], [5.136, 0.335, 2.73], [10.743, 1.427, 5.292], [5.177, 2.949, 8.523], [9.654, 10.552, 3.643], [5.422, 5.589, 3.817], [2.671, 5.726, 0.578], [8.214, 7.859, 7.991], [4.101, 7.465, 2.094], [2.035, 3.225, 0.018], [5.662, 2.243, 4.192], [6.569, 10.664, 4.912], [3.714, 5.256, 8.936], [7.639, 3.171, 0.81]], "Si": [[1.493, 8.347, 8.253], [1.596, 5.285, 3.85], [6.771, 1.024, 3.791], [2.939, 6.356, 9.888], [9.927, 9.181, 4.495], [5.788, 6.383, 5.169], [9.758, 1.287, 4.041], [9.221, 2.226, 9.046], [6.581, 3.523, 7.845], [8.495, 5.554, 5.247], [2.917, 6.56, 6.196], [7.375, 0.072, 9.658], [0.68, 3.86, 10.215], [7.727, 7.423, 3.364], [2.083, 9.313, 5.711], [9.627, 7.25, 7.457], [2.605, 1.738, 10.487], [1.506, 1.284, 5.668]], "Zr": [[8.845, 1.719, 1.104], [7.126, 9.505, 6.495], [3.135, 3.446, 7.862], [5.423, 6.716, 8.33], [0.227, 4.156, 6.757], [2.075, 8.12, 2.921], [5.942, 3.182, 10.577], [4.12, 5.39, 2.342], [5.491, 8.108, 0.666]]}}, "structure_relaxed_by_dft": {"cubic_cell_side_angstrom": 10.762, "positions_angstrom": {"Al": [[1.467, 0.931, 2.385], [2.987, 2.982, 4.671], [8.011, 7.984, 9.777], [3.7, 10.702, 3.653], [10.637, 6.567, 9.899], [2.393, 9.803, 0.429], [5.026, 0.557, 0.906]], "B": [[2.217, 0.206, 8.139], [8.014, 2.909, 5.426], [1.283, 5.715, 1.155], [5.581, 2.798, 5.364]], "N": [[2.617, 1.453, 8.747], [2.416, 8.026, 6.828], [6.755, 2.989, 6.156], [0.807, 8.976, 4.573], [8.207, 1.959, 4.407], [1.853, 2.797, 6.222], [1.575, 7.04, 9.316], [0.257, 5.222, 0.299], [1.945, 10.736, 6.679], [4.561, 6.256, 6.352], [1.207, 6.209, 2.475], [2.422, 1.275, 4.107], [2.768, 4.18, 3.387], [1.644, 0.709, 0.564], [8.863, 0.776, 9.914]], "O": [[7.101, 9.423, 10.342], [10.07, 2.908, 10.201], [4.261, 9.828, 0.357], [10.008, 5.911, 8.292], [9.534, 7.737, 10.421], [0.4, 4.736, 4.775], [6.906, 7.652, 2.02], [10.509, 1.73, 2.566], [6.619, 7.72, 4.666], [8.985, 9.234, 5.844], [7.09, 0.014, 8.004], [7.055, 5.715, 6.077], [5.726, 8.378, 7.451], [1.167, 3.974, 8.636], [7.517, 0.865, 2.278], [6.599, 6.995, 10.102], [2.035, 9.77, 8.956], [7.711, 2.782, 8.735], [1.588, 8.383, 0.99], [4.337, 3.13, 5.846], [4.162, 7.369, 9.928], [9.113, 8.083, 3.496], [8.165, 5.792, 3.734], [2.554, 10.163, 2.41], [6.461, 4.845, 8.573], [10.001, 2.466, 7.6], [6.301, 1.049, 10.514], [8.926, 3.988, 5.687], [5.176, 4.647, 0.886], [2.122, 5.241, 6.797], [4.137, 1.994, 0.338], [3.403, 9.318, 4.693], [10.727, 8.408, 7.73], [2.459, 6.559, 4.577], [9.538, 6.566, 5.956], [5.147, 0.34, 2.682], [10.687, 1.352, 5.24], [5.142, 2.802, 8.4], [9.55, 10.477, 3.603], [5.422, 5.511, 3.876], [2.637, 5.691, 0.625], [8.172, 7.878, 7.977], [4.082, 7.463, 2.121], [1.979, 3.222, 0.072], [5.626, 2.278, 4.096], [6.493, 10.639, 4.883], [3.721, 5.165, 8.952], [7.609, 3.214, 0.735]], "Si": [[1.521, 8.301, 8.248], [1.559, 5.289, 3.825], [6.705, 1.02, 3.724], [2.93, 6.28, 9.883], [9.872, 9.137, 4.481], [5.777, 6.333, 5.216], [9.698, 1.261, 3.984], [9.235, 2.147, 8.954], [6.547, 3.419, 7.783], [8.475, 5.533, 5.297], [2.915, 6.514, 6.182], [7.321, 0.106, 9.599], [0.653, 3.862, 10.177], [7.69, 7.353, 3.376], [2.076, 9.266, 5.699], [9.591, 7.273, 7.445], [2.578, 1.759, 10.458], [1.49, 1.254, 5.638]], "Zr": [[8.811, 1.735, 1.045], [7.061, 9.463, 6.465], [3.15, 3.41, 7.797], [5.438, 6.645, 8.351], [0.24, 4.126, 6.738], [2.067, 8.119, 2.886], [5.932, 3.318, 10.465], [4.121, 5.395, 2.376], [5.473, 8.098, 0.672]]}}, "notes_on_the_results": {"known_limit": "Over the 6 cells of amorphous Si₄₆Zr₂₄Al₁₉B₁₁ oxynitride with 24% N, 2 of the 25 B atoms have only two neighbours. The learned potential's fast quench often leaves such atoms, so boron's coordination here, and the properties that depend on it, needn't be a real glass's."}, "run_times": ["melt and quench on the learned potential PET-MAD-S 1.6 (with VASP's single points, to correct its pressure), 6 runs (98 to 103 atoms): 3,512 to 10,738 s each on 4 vCPUs (AMD EPYC, Intel Xeon).", "r²SCAN+rVV10 relaxation in VASP, 6 runs (98 to 103 atoms): 204 to 674 s each on 16 vCPUs (AMD EPYC, Intel Xeon).", "r²SCAN response to a field in VASP, 4 runs (98 to 103 atoms): 1,455 to 2,195 s each on 16 vCPUs (AMD EPYC).", "r²SCAN+rVV10 force constants in VASP, 4 runs (98 to 103 atoms): 312 to 680 s each on 16 vCPUs (AMD EPYC, Intel Xeon).", "r²SCAN+rVV10 elastic constants in VASP, 5 runs (98 to 103 atoms): 569 to 927 s each on 16 vCPUs (AMD EPYC, Intel Xeon).", "HSE06 levels in VASP, 4 runs (98 to 103 atoms): 177 to 308 s each on 16 vCPUs (AMD EPYC).", "r²SCAN optical spectrum in VASP, 4 runs (98 to 103 atoms): 509 to 695 s each on 16 vCPUs (AMD EPYC).", "r²SCAN+rVV10 elastic constants in VASP, with no result: 480 s on 16 vCPUs (Intel Xeon)."]}